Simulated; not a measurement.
{"formula": "La3Au4Zn4", "space_group": "Immm", "property": "orbital make-up of the electronic states", "method": {"name": "r²SCAN, with Löwdin's projections of the states", "program": "our DFT code", "known_error": "In our tests on 61 crystals, our DFT code and VASP agreed within 0.05 eV on a centre and 1 point on a share nine times in ten, but another choice of orbitals often changes a share by 10 to 60% of itself, and typically moves a centre by 0.1 eV, or by 0.3 for an early metal's d and 0.7 for a metal's p."}, "notes": ["Our DFT code projects the states on free atoms' orbitals, made orthogonal by Löwdin's method, and our own script averages over energy, so counts and shares are approximate.", "A shell's centre is the mean energy of the middle 80% of its filled states, over all its element's atoms, and its marks are the means around their 10% and 90% points. Its count includes its share of the bonds, so a formally empty shell has one too.", "In our tests against measurement (in arXiv:1505.05245 and arXiv:2007.11150), r²SCAN put the d states of Zn and Cd 1.6 to 3.2 eV too high.", "Energies are from the Fermi level, and states are counted down to −12 eV, or −17 for La 5d and Zn 3d. A shell may have gaps between its marks, so its centre is a mean and needn't be a level. Weight in a distant band can pull a mark far out, and the centre too.", "Densities of states are of both spins, and are converged to about 5%, except beside narrow peaks and in dips. Those at the Fermi level are averaged over about 0.1 eV, so beside a steep edge they take in its tail.", "The rest of the states lies in shells that aren't named, such as most elements' outer s, or in no orbital, as between the atoms. Most metals' empty p shells aren't projected on, so their neighbours' counts and shares take in part of that weight.", "The d shell of La is wide enough to take in part of the neighbours' states, so its weight in the filled states and at the Fermi level can be too high.", "The f shell of La is empty in the free atom, so its count is mixed in from other states, and its weight in the filled states and at the Fermi level depends much on the projection.", "These states are calculated without spin–orbit coupling, which would split Au 5d."], "values": {"filled_shells": {"La 5d": {"electrons_per_atom": 2.5, "centre_eV": -2.54, "lower_mark_eV": -6.2, "upper_mark_eV": -0.2}, "La 4f": {"electrons_per_atom": 0.2, "centre_eV": -2.0, "lower_mark_eV": -5.5, "upper_mark_eV": -0.1}, "Au 5d": {"electrons_per_atom": 9.6, "centre_eV": -5.09, "lower_mark_eV": -6.2, "upper_mark_eV": -4.3}, "Zn 3d": {"electrons_per_atom": 10.0, "centre_eV": -7.46, "lower_mark_eV": -7.7, "upper_mark_eV": -6.8}}, "states_at_the_fermi_level_per_eV_per_atom": 0.67, "mean_states_per_eV_per_atom_in_ranges_from_the_fermi_level": {"−1.5 to 0 eV": 0.46, "−0.3 to 0 eV": 0.62, "0 to 0.3 eV": 0.78, "0 to 1.5 eV": 0.58}, "shares_at_the_fermi_level_percent": {"La 5d": 53, "La 4f": 6, "Au 5d": 3, "Zn 3d": 1, "the rest": 37}, "states_at_the_fermi_level_per_eV_per_atom_of_its_element": {"La 5d": 1.29, "La 4f": 0.15, "Au 5d": 0.059, "Zn 3d": 0.009}}, "structure": {"cell": {"a": 4.405, "b": 7.321, "c": 14.788}, "sites": [["La", "2a", 0, 0, 0], ["La", "4j", 0.5, 0, 0.3672], ["Au", "4h", 0, 0.197, 0.5], ["Au", "4i", 0, 0, 0.2158], ["Zn", "8l", 0, 0.314, 0.3294]], "relaxed_in": "r²SCAN", "starting_structure": "a calculated one from the Alexandria database"}, "ground_state": {"method": "r²SCAN", "program": "our DFT code", "energy_above_hull_meV_per_atom": 4, "magnetic_order": "none"}, "notes_on_the_results": {"notes": ["Within 1.5 eV of the Fermi level the density of states, per eV and atom and averaged over about 0.1 eV, is highest (0.87) at +0.35 eV. It stays above half of that from −0.58 to +0.97 eV. Within 1.5 eV of the Fermi level it is lowest (0.23) at +1.30 eV."]}, "run_times": {"this_property": ["Our DFT code, r²SCAN single point with density of states (11 atoms, 9×9×9 k-mesh, 16×16×16 k-mesh for the density of states): 75 s on 16 vCPUs (AMD EPYC)."]}}